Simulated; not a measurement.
{"formula": "SrYAuS3", "space_group": "P2_1/m", "property": "band gap", "method": {"name": "HSE06, without phonons or spin–orbit coupling, but for the values that name the coupling", "program": "dft", "known_error": "In our tests on 27 semiconductors to which it gave under 1 eV, HSE06 missed the measured gap by 0.2 eV on average."}, "notes": ["The change that spin–orbit coupling makes to the gap is from HSE06 made self-consistent with it.", "The remaining notes are on the crystal's structure and ground state.", "The ground state's two gaps alone don't show whether spin–orbit coupling has inverted the bands."], "values": {"band_gap_eV": 0.88, "gap_type": "direct", "valence_top_at": "Γ", "conduction_bottom_at": "Γ", "least_direct_gap_eV": 0.88, "band_gap_with_spin_orbit_eV": 0.84, "least_direct_gap_with_spin_orbit_eV": 0.84}, "structure": {"cell": {"a": 7.714, "b": 3.986, "c": 9.595, "beta": 106.53}, "sites": [["Sr", "2e", 0.2515, 0.25, 0.2854], ["Y", "2e", 0.6893, 0.25, 0.1615], ["Au", "2e", 0.126, 0.25, 0.5844], ["S", "2e", 0.061, 0.25, 0.8277], ["S", "2e", 0.5701, 0.25, 0.8653], ["S", "2e", 0.6927, 0.25, 0.4568]], "relaxed_in": "r²SCAN", "starting_structure": "a calculated one from the Open Quantum Materials Database"}, "ground_state": {"method": "r²SCAN", "program": "dft", "energy_above_hull_meV_per_atom": 86, "band_gap_eV": 0.32, "band_gap_with_spin_orbit_eV": 0.28, "magnetic_order": "none"}, "run_times": {"this_property": ["HSE06 single point with band energies, 3 runs (12 atoms): from 12 s (18 k-points, bands at 3 k-points) to 26 s (70 k-points, bands at 2 k-points) on 16 vCPUs (AMD EPYC), summing to 57 s.", "HSE06+SOC single point (12 atoms, 36 k-points): 1.9 min on 16 vCPUs (AMD EPYC).", "HSE06+SOC single point with band energies (12 atoms, 36 k-points, bands at 5 k-points): 94 s on 32 vCPUs (AMD EPYC).", "Together these used 95 vCPU-minutes."]}}